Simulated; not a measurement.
{"formula": "LiBiCu2F8", "space_group": "I422", "property": "band gap", "method": {"name": "HSE06, without phonons or spin–orbit coupling, but for the values that name the coupling", "program": "dft", "known_error": "In our tests on 44 magnetic insulators of 3d metals, HSE06 missed the measured gap, mostly an edge of absorption, by 0.7 eV on average, and was usually too wide."}, "notes": ["Whether the gap is direct is judged in the zone of the magnetic cell, which is twice as large as the crystal's primitive cell and folds its bands.", "Excitations within a partly filled d shell can absorb light far below this gap.", "That is with the moments along c, and is only an estimate, since a magnet's band edges may be other states in the two methods.", "The remaining notes are on the crystal's structure and ground state.", "r²SCAN can choose the wrong magnetic order, or give one to a crystal that really has none."], "values": {"band_gap_eV": 4.83, "gap_type": "indirect", "least_direct_gap_eV": 4.94, "band_gap_with_spin_orbit_eV": 4.77, "sizes_of_the_largest_moments_within_atomic_spheres_μB": {"Cu": 0.81}}, "structure": {"cell": {"a": 5.328, "c": 10.32}, "sites": [["Li", "2a", 0, 0, 0], ["Bi", "2b", 0, 0, 0.5], ["Cu", "4d", 0, 0.5, 0.25], ["F", "16k", 0.1773, 0.3154, 0.8775]], "relaxed_in": "r²SCAN", "starting_structure": "a calculated one, made by putting other elements into a structure from the Materials Project or the Crystallography Open Database and relaxing it with the learned potential PET-OMat"}, "ground_state": {"method": "r²SCAN", "program": "dft", "energy_above_hull_meV_per_atom": 29, "band_gap_eV": 2.25, "band_gap_with_spin_orbit_eV": 2.18, "magnetic_order": "antiferromagnetic"}, "notes_on_the_results": {"notes": ["The gap with spin–orbit coupling is HSE06's, less the 0.06 eV that the coupling takes from the gap in r²SCAN on this structure."]}, "run_times": {"this_property": ["HSE06 single point (24 atoms, 32 k-points, spin-polarised): 46 s on 16 vCPUs (Intel Xeon)."]}}